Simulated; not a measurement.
{"formula": "Cr3Fe", "space_group": "Cmmm", "property": "plasma frequency and Fermi velocity", "method": {"name": "r²SCAN", "program": "The DFT code and BoltzTraP2 26.3.1", "known_error": "In our tests on 28 metals, its plasma frequencies missed the measured ones by 13% in the median and were mostly too high, most of all in the magnets Fe and FeSn, at 1.7 and 2.6 times the measured."}, "notes": ["BoltzTraP2 interpolated the bands from 350 irreducible k-points. The sums over the Fermi surface are at 300 K, without spin–orbit coupling. The plasma frequency is Drude's, unscreened. All electrons are taken to have one mean free path λ, which isn't calculated. Correlations that make electrons heavier are left out.", "These are the figures of the magnetic order that is given, and can change much with that order.", "The remaining notes are on the crystal's structure and ground state.", "r²SCAN puts the magnetic metals Cr, Fe and Co too low in energy beside many of their compounds, so one that has been made can seem unstable, most of all where that element is among its competing phases.", "r²SCAN can give a metal moments that are too large, or that the real one lacks, and can choose the wrong order.", "r²SCAN's large moments on Cr made several metals' volumes over 5% too large in our tests."], "values": {"plasma_frequency_eV": 2.05, "rms_fermi_velocity_1e5_m_per_s": 2.69, "resistivity_times_mean_free_path_1e-16_ohm_m2": 32.9, "lowest_plasma_frequency_eV": 1.7, "highest_plasma_frequency_eV": 2.31, "resistivity_times_mean_free_path_along_best_axis_1e-16_ohm_m2": 26.7, "resistivity_times_mean_free_path_along_worst_axis_1e-16_ohm_m2": 44.1}, "structure": {"cell": {"a": 2.929, "b": 4.229, "c": 8.348}, "sites": [["Cr", "2a", 0, 0, 0], ["Cr", "4l", 0, 0.5, 0.2523], ["Fe", "2d", 0, 0, 0.5]], "relaxed_in": "r²SCAN", "starting_structure": "a calculated one from the Alexandria database"}, "ground_state": {"method": "r²SCAN", "program": "dft", "energy_above_hull_meV_per_atom": 175, "magnetic_order": "antiferromagnetic"}, "notes_on_the_results": {"notes": ["The plasma frequency is 2.31 eV along b, 2.09 along a and 1.70 along c, with a root mean square of 2.05. On their own k-mesh, these sums have 0.29 states per eV and atom at the Fermi level.", "The resistivity times λ is 26.7 × 10⁻¹⁶ Ω m² along b, 32.1 along a and 44.1 along c, with a harmonic mean of 32.9."]}, "run_times": {"this_property": ["r²SCAN single point with band energies, 3 runs (8 atoms, 840 k-points, spin-polarised): from 12 s (bands at 138 k-points) to 24 s (bands at 320 k-points) on 16 vCPUs (AMD EPYC), summing to 54 s.", "BoltzTraP2, band interpolation and Boltzmann transport, 2 runs (8 atoms, 16 bands): 7 s (138 irreducible k-points) and 7 s (350 irreducible k-points) on 4 vCPUs (AMD EPYC).", "Together these used 15 vCPU-minutes."]}}